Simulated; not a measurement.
{"formula": "MgHfCu2", "space_group": "Fm-3m", "property": "orbital make-up of the electronic states", "method": {"name": "r²SCAN, with Löwdin's projections of the states", "program": "our DFT code", "known_error": "In our tests on 61 crystals, our DFT code and VASP agreed within 0.05 eV on a centre and 1 point on a share nine times in ten, but another choice of orbitals often changes a share by 10 to 60% of itself, and typically moves a centre by 0.1 eV, or by 0.3 for an early metal's d and 0.7 for a metal's p."}, "notes": ["Our DFT code projects the states on free atoms' orbitals, made orthogonal by Löwdin's method, and our own script averages over energy, so counts and shares are approximate.", "A shell's centre is the mean energy of the middle 80% of its filled states, over all its element's atoms, and its marks are the means around their 10% and 90% points. Its count includes its share of the bonds, so a formally empty shell has one too.", "Energies are from the Fermi level, and states are counted down to −12 eV, or −17 for Hf 5d. A shell may have gaps between its marks, so its centre is a mean and needn't be a level. Weight in a distant band can pull a mark far out, and the centre too.", "Densities of states are of both spins, and are converged to about 5%, except beside narrow peaks and in dips. Those at the Fermi level are averaged over about 0.1 eV, so beside a steep edge they take in its tail.", "The rest of the states lies in shells that aren't named, such as most elements' outer s, or in no orbital, as between the atoms. Most metals' empty p shells aren't projected on, so their neighbours' counts and shares take in part of that weight.", "These states are calculated without spin–orbit coupling, which would split Hf 5d."], "structure": {"cell": {"a": 6.3}, "sites": [["Mg", "4a", 0, 0, 0], ["Hf", "4b", 0.5, 0.5, 0.5], ["Cu", "8c", 0.25, 0.25, 0.25]], "relaxed_in": "r²SCAN", "starting_structure": "a calculated one from the Open Quantum Materials Database"}, "values": {"filled_shells": {"Hf 5d": {"electrons_per_atom": 3.7, "centre_eV": -2.12, "lower_mark_eV": -4.6, "upper_mark_eV": -0.3}, "Cu 3d": {"electrons_per_atom": 9.7, "centre_eV": -3.37, "lower_mark_eV": -4.1, "upper_mark_eV": -2.6}}, "states_at_the_fermi_level_per_eV_per_atom": 0.4, "mean_states_per_eV_per_atom_in_ranges_from_the_fermi_level": {"−1.5 to 0 eV": 0.55, "−0.3 to 0 eV": 0.6, "0 to 0.3 eV": 0.32, "0 to 1.5 eV": 0.31}, "shares_at_the_fermi_level_percent": {"Hf 5d": 57, "Cu 3d": 13, "the rest": 29}, "states_at_the_fermi_level_per_eV_per_atom_of_its_element": {"Hf 5d": 0.93, "Cu 3d": 0.11}}, "ground_state": {"method": "r²SCAN", "program": "our DFT code", "energy_above_hull_meV_per_atom": 9, "magnetic_order": "none"}, "notes_on_the_results": {"notes": ["Within 1.5 eV of the Fermi level the density of states, per eV and atom and averaged over about 0.1 eV, is highest (0.70) at −0.25 eV. Within 1.5 eV of the Fermi level it is lowest (0.23) at +1.40 eV."]}, "run_times": {"this_property": ["Our DFT code, r²SCAN single point with density of states (4 atoms, 10×10×10 k-mesh, 18×18×18 k-mesh for the density of states): 15 s on 4 vCPUs (AMD EPYC)."]}}